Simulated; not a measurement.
{"formula": "Sr2MgGa3Ge4", "space_group": "P-4m2", "property": "electric field gradients and quadrupole couplings", "method": {"name": "r²SCAN", "program": "dft", "known_error": "In our tests on 74 crystals, 83 quadrupole couplings of various elements lay typically 10% from the measured ones, and within 25% four times in five, though small ones can be far off."}, "notes": ["The gradients are for atoms at rest. Vzz is the tensor's principal value of largest size. A coupling is the size of eQVzz/h, for the isotope's tabulated quadrupole moment Q (Stone, IAEA, INDC(NDS)-0833, 2021). A site's number counts its element's sites in the structure's order."], "caution": "Some of these results are doubtful; see the notes after them.", "values": {"sites": {"Sr": {"Vzz_1e21_V_per_m2": 0.34, "asymmetry": 0.62, "isotope": "87Sr", "quadrupole_coupling_size_MHz": 2.52, "highest_NQR_line_MHz": 0.407}, "Mg": {"Vzz_1e21_V_per_m2": -0.35, "asymmetry": 0.0, "isotope": "25Mg", "quadrupole_coupling_size_MHz": 1.7, "highest_NQR_line_MHz": 0.509}, "Ga1": {"Vzz_1e21_V_per_m2": -4.33, "asymmetry": 0.0, "Vzz_axis": "along c", "isotope": "69Ga", "quadrupole_coupling_size_MHz": 17.9, "highest_NQR_line_MHz": 8.96}, "Ga2": {"Vzz_1e21_V_per_m2": -2.07, "asymmetry": 0.1, "Vzz_axis": "along c (towards a neighbouring Ge)", "isotope": "69Ga", "quadrupole_coupling_size_MHz": 8.54, "highest_NQR_line_MHz": 4.28}, "Ge1": {"Vzz_1e21_V_per_m2": -10.6, "asymmetry": 0.0, "isotope": "73Ge", "quadrupole_coupling_size_MHz": 50.3, "highest_NQR_line_MHz": 8.38}, "Ge2": {"Vzz_1e21_V_per_m2": -11.4, "asymmetry": 0.0, "isotope": "73Ge", "quadrupole_coupling_size_MHz": 53.9, "highest_NQR_line_MHz": 8.98}, "Ge3": {"Vzz_1e21_V_per_m2": -10.6, "asymmetry": 0.66, "isotope": "73Ge", "quadrupole_coupling_size_MHz": 50.5, "highest_NQR_line_MHz": 8.11}}}, "structure": {"cell": {"a": 4.669, "c": 10.203}, "sites": [["Sr", "2g", 0, 0.5, 0.2619], ["Mg", "1a", 0, 0, 0], ["Ga", "1b", 0.5, 0.5, 0], ["Ga", "2g", 0, 0.5, 0.6168], ["Ge", "1c", 0.5, 0.5, 0.5], ["Ge", "1d", 0, 0, 0.5], ["Ge", "2g", 0, 0.5, 0.8648]], "relaxed_in": "r²SCAN", "starting_structure": "a calculated one from the Alexandria database"}, "ground_state": {"method": "r²SCAN", "program": "dft", "energy_above_hull_meV_per_atom": 78, "magnetic_order": "none"}, "notes_on_the_results": {"notes": ["By Löwdin's projections, Ga1's p orbital along the axis of Vzz holds 0.76 electrons, and the two across it 0.68 each on average; Ga2's p orbital along the axis of Vzz holds 0.71 electrons, and the two across it 0.69 each on average. These counts move charge from anions to cations, so they compare only between sites with like neighbours, and to about 0.03 electron. In our tests an imbalance of under 0.2 electron followed the gradient poorly.", "At Sr, Mg, Ge1, Ge2 and Ge3, a coarser mesh of k-points may change the gradient by up to a quarter, or by 0.04 × 10²¹ V/m² where it is small."]}, "run_times": {"this_property": ["r²SCAN single point with electric field gradients (10 atoms, 1,800 k-points): 27 s on 16 vCPUs (AMD EPYC).", "r²SCAN single point with electric field gradients (10 atoms, 800 k-points): 50 s on 4 vCPUs (AMD EPYC).", "r²SCAN single point (10 atoms, 384 k-points): 39 s on 4 vCPUs (AMD EPYC).", "Together these used 13 vCPU-minutes."]}}